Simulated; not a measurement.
{"formula": "RhPdCu3", "space_group": "Cm", "property": "electric field gradients and quadrupole couplings", "method": {"name": "r²SCAN", "program": "our DFT code", "known_error": "In our tests on 74 crystals, 83 quadrupole couplings of various elements lay typically 10% from the measured ones, and within 25% four times in five, though small ones can be far off."}, "notes": ["The gradients are for atoms at rest. Vzz is the tensor's principal value of largest size. A coupling is the size of eQVzz/h, for the isotope's tabulated quadrupole moment Q (Stone, IAEA, INDC(NDS)-0833, 2021). A site's number counts its element's sites in the structure's order."], "caution": "Some of these results are doubtful; see the notes after them.", "values": {"sites": {"Rh1": {"Vzz_1e21_V_per_m2": -5.72, "asymmetry": 0.42}, "Rh2": {"Vzz_1e21_V_per_m2": -7.49, "asymmetry": 0.05}, "Pd1": {"Vzz_1e21_V_per_m2": -1.35, "asymmetry": 0.16, "isotope": "105Pd", "quadrupole_coupling_size_MHz": 21.6, "highest_NQR_line_MHz": 6.44}, "Pd2": {"Vzz_1e21_V_per_m2": 2.36, "asymmetry": 0.22, "isotope": "105Pd", "quadrupole_coupling_size_MHz": 37.6, "highest_NQR_line_MHz": 11.2}, "Cu1": {"Vzz_1e21_V_per_m2": -1.09, "asymmetry": 0.12, "Vzz_axis": "at 43° to its shortest bond (to Cu)", "isotope": "63Cu", "quadrupole_coupling_size_MHz": 5.78, "highest_NQR_line_MHz": 2.9}, "Cu2": {"Vzz_1e21_V_per_m2": -1.51, "asymmetry": 0.83, "Vzz_axis": "at 84° to its shortest bond (to Cu)", "isotope": "63Cu", "quadrupole_coupling_size_MHz": 8.04, "highest_NQR_line_MHz": 4.46}, "Cu3": {"Vzz_1e21_V_per_m2": -0.75, "asymmetry": 0.11, "Vzz_axis": "at 89° to its shortest bond (to Cu)", "isotope": "63Cu", "quadrupole_coupling_size_MHz": 4.01, "highest_NQR_line_MHz": 2.01}, "Cu4": {"Vzz_1e21_V_per_m2": -1.25, "asymmetry": 0.15, "Vzz_axis": "at 77° to its shortest bond (to Cu)", "isotope": "63Cu", "quadrupole_coupling_size_MHz": 6.64, "highest_NQR_line_MHz": 3.33}, "Cu5": {"Vzz_1e21_V_per_m2": -0.69, "asymmetry": 0.85, "Vzz_axis": "at 84° to its shortest bond (to Cu)", "isotope": "63Cu", "quadrupole_coupling_size_MHz": 3.67, "highest_NQR_line_MHz": 2.04}, "Cu6": {"Vzz_1e21_V_per_m2": -1.01, "asymmetry": 0.37, "Vzz_axis": "towards a neighbouring Pd", "isotope": "63Cu", "quadrupole_coupling_size_MHz": 5.39, "highest_NQR_line_MHz": 2.76}}}, "structure": {"cell": {"a": 13.705, "b": 2.689, "c": 7.167, "beta": 105.29}, "sites": [["Rh", "2a", 0, 0, 0], ["Rh", "2a", 0.4006, 0, 0.7041], ["Pd", "2a", 0.1962, 0, 0.6047], ["Pd", "2a", 0.7981, 0, 0.3782], ["Cu", "2a", 0.1936, 0, 0.085], ["Cu", "2a", 0.4021, 0, 0.1945], ["Cu", "2a", 0.5979, 0, 0.3006], ["Cu", "2a", 0.5974, 0, 0.7972], ["Cu", "2a", 0.7983, 0, 0.9118], ["Cu", "2a", 0.9981, 0, 0.4932]], "relaxed_in": "r²SCAN", "starting_structure": "a calculated one from the Alexandria database"}, "ground_state": {"method": "r²SCAN", "program": "our DFT code", "energy_above_hull_meV_per_atom": 69, "magnetic_order": "none"}, "notes_on_the_results": {"notes": ["By Löwdin's projections, Cu1's d orbitals hold 9.79 electrons, and dxy + dx²−y² − (dxz + dyz)/2 − dz² is +0.02, with z along the axis of Vzz; Cu2's d orbitals hold 9.76 electrons, and dxy + dx²−y² − (dxz + dyz)/2 − dz² is +0.04, with z along the axis of Vzz; Cu4's d orbitals hold 9.76 electrons, and dxy + dx²−y² − (dxz + dyz)/2 − dz² is +0.03, with z along the axis of Vzz. These counts move charge from anions to cations, so they compare only between sites with like neighbours, and to about 0.03 electron. A positive imbalance makes Vzz more positive, but uneven p orbitals, which aren't counted, often outweigh it.", "The gradient at Pd1 and Pd2 is what is left of large parts that cancel. In our repeats of gradients over 0.3 × 10²¹ V/m² that passed our other checks, our DFT code's and VASP's sizes differed by over a quarter at 3 of 36 sites of Pd and 12 of 55 of Pt.", "At Rh1, Rh2, Pd1 and Pd2, a coarser mesh of k-points may change the gradient by up to a quarter, or by 0.04 × 10²¹ V/m² where it is small.", "Where the asymmetry is near 1, Vzz's sign and axis say little."]}, "run_times": {"this_property": ["Our DFT code, r²SCAN single point with electric field gradients, 2 runs (10 atoms): 59 s (1,536 k-points) and 2.1 min (3,500 k-points) on 16 vCPUs (AMD EPYC).", "Our DFT code, r²SCAN single point (10 atoms, 756 k-points): 41 s on 16 vCPUs (AMD EPYC).", "Together these used 61 vCPU-minutes."]}}